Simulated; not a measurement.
{"formula": "Gd4CoAt5", "space_group": "P-1", "property": "relaxed structure and formation energy", "method": {"name": "r²SCAN+rVV10", "program": "our DFT code", "known_error": "On compounds with a large volume per atom in our tests, it missed measured formation enthalpies by 0.06 eV per atom and volumes by 1.7% on average."}, "notes": ["DFT took every step of the relaxation. No distortion of lower symmetry was looked for, except any that an order of spins or orbitals brings, so the crystal may be unstable against one.", "The values with spin–orbit coupling rest on a further run, with no atom moved and the spins started along c. All the others leave it out. In our tests on six compounds, our DFT code and VASP differed by 0.01 eV per atom on average in the coupling's effect on the formation energy.", "The hull is built from a list of measured and predicted phases of these elements, in the same method. Most of those were relaxed by a learned potential and then loosely by DFT, which in a few left the potential's cell as it was.", "A label such as Gd1 counts that element's sites, in the structure's order.", "Nearly all the compounds of At from which the hull is built are copies of like elements' compounds, so a missing competing phase is likelier than usual.", "Astatine has no stable isotope, so this crystal is radioactive.", "r²SCAN+rVV10 can give a metal moments that are too large, or that the real one lacks, and can choose the wrong order."], "caution": "Some of these results are doubtful; see the notes after them.", "structure": {"cell": {"a": 4.228, "b": 8.993, "c": 9.883, "alpha": 102.69, "beta": 102.18, "gamma": 91.17}, "sites": [["Gd", "2i", 0.1342, 0.0681, 0.2696], ["Gd", "2i", 0.472, 0.2037, 0.0004], ["Co", "1a", 0, 0, 0], ["At", "1c", 0, 0.5, 0], ["At", "2i", 0.3206, 0.6529, 0.6585], ["At", "2i", 0.3363, 0.1772, 0.6518]], "relaxed_in": "r²SCAN+rVV10", "before_relaxation": {"source": "a guess, made by putting other elements into another crystal's structure, with its cell estimated from like compounds, by learned potentials and a fit to DFT's volumes", "space_group": "C2/m", "cell": {"a": 19.811, "b": 4.26, "c": 9.242, "beta": 103.2}, "sites": [["Gd", "4i", 0.1301, 0, 0.0668], ["Gd", "4i", 0.4991, 0, 0.2112], ["Co", "2a", 0, 0, 0], ["At", "2c", 0, 0, 0.5], ["At", "4i", 0.3292, 0, 0.1664], ["At", "4i", 0.3354, 0, 0.6668]]}}, "values": {"formation_energy_eV_per_atom": -1.006, "energy_above_hull_meV_per_atom": 0, "band_gap_eV": 0.0, "states_at_fermi_level_per_eV_per_atom": 0.14, "unenhanced_sommerfeld_coefficient_mJ_per_K2_per_mol_of_atoms": 0.32, "density_g_per_cm3": 8.07, "volume_Å3_per_atom": 35.75, "magnetic_order": "antiferromagnetic", "kind_of_order_is_decided_in_this_method": false, "net_moment_μB_per_formula_unit": 0.0, "formation_energy_with_spin_orbit_eV_per_atom": -0.904, "band_gap_with_spin_orbit_eV": 0.0, "states_at_fermi_level_with_spin_orbit_per_eV_per_atom": 0.14, "dimensions_of_bonding": 3, "is_polar": false, "nearest_neighbours_Å": {"Gd–Co": 2.54, "Gd–At": 3.23}, "neighbours": {"Gd1": "1 Co at 2.54 Å, 5 At at 3.23 to 3.60 Å and 2 Gd at 3.68 and 3.70 Å", "Gd2": "2 Co at 2.68 and 2.92 Å (98° apart), 4 At at 3.25 to 3.44 Å and 3 Gd (2 at 3.68 and 1 at 3.70 Å)", "Co": "6 Gd (2 at 2.54, 2 at 2.68 and 2 at 2.92 Å) [octahedron, uneven bonds, angles 82 to 98°]", "At1": "4 Gd (2 at 3.36 and 2 at 3.44 Å)", "At2": "3 Gd (1 at 3.23, 1 at 3.24 and 1 at 3.25 Å)", "At3": "4 Gd at 3.26 to 3.60 Å"}, "lowest_mixture_of_other_formulas": [{"formula": "Gd6CoAt10", "space_group": "P-1", "share_of_atoms": 0.805, "formation_energy_eV_per_atom": -1.132, "structure_is_by_analogy": true}, {"formula": "Gd2Co2At", "space_group": "P6_3/mmc", "share_of_atoms": 0.132, "formation_energy_eV_per_atom": -0.484, "structure_is_by_analogy": true}, {"formula": "Gd", "share_of_atoms": 0.063}], "energy_above_that_mixture_meV_per_atom": -31}, "notes_on_the_results": {"notes": ["The states at the Fermi level are averaged over about 0.1 eV. Its bands overlap so little that this average may be what gives it most of them, so they and the Sommerfeld coefficient are only rough.", "The crystal's relaxation began in space group C2/m with 10 atoms in the primitive cell, and didn't keep that symmetry.", "The formation energy is relative to ferromagnetic hcp Gd, ferromagnetic fcc Co (lower in r²SCAN+rVV10 than its usual form) and solid At₂ (a calculated form, as the solid has never been made).", "No other structure of this formula was found to lie lower.", "r²SCAN puts the magnetic metals Cr, Fe and Co too low in energy beside many of their compounds, so one that has been made can seem unstable, most of all where that element is among its competing phases. In our tests, the formation energies of CoSb, Co₂P, Zr₂Co, HfCo₂, FeGe, FeSi and Cr₃Si lay about 0.1 to 0.2 eV per atom above measured ones, but those of Pt's alloys with Cr or Fe (CrPt₃, FePt, FePt₃ and Fe₃Pt) lay about as far below. Spin–orbit coupling, left out unless a result names it, is strong in At. In our r²SCAN tests it raised four astatides' formation energies by 0.2 eV per At atom, lowered KAtF₄'s by as much, and narrowed the astatides' gaps by up to 0.9 eV.", "The magnetic order is undecided, since the lowest states are too close to rank with confidence.", "Against the structure on which the magnetic orders were first compared, the lowest one's relaxation strains the crystal by up to 1.1% and shifts atoms by up to 0.12 Å.", "Any gap is under 0.05 eV, as the valence and conduction bands touch or nearly do. They are at most 0.02 eV apart.", "With spin–orbit coupling any gap is at most 0.03 eV.", "Its bands, in r²SCAN+rVV10, touch or overlap only slightly, and that functional can close a real gap."]}, "run_times": {"relaxation_and_ground_state": ["Our DFT code, r²SCAN+rVV10 single point (10 atoms, 24 k-points, spin-polarised): 3.9 min on 4 vCPUs (Intel Xeon).", "Our DFT code, r²SCAN+rVV10 single point, 31 runs (spin-polarised, light settings): from 82 s (10 atoms, 144 k-points) to 8.7 min (20 atoms, 80 k-points) on 16 vCPUs, summing to 92 min.", "Our DFT code, r²SCAN+rVV10 relaxation, 6 runs (spin-polarised): from 6.1 min (10 atoms, 288 k-points, 4 steps) to 30 min (20 atoms, 144 k-points, 4 steps) on 16 vCPUs (Intel Xeon), summing to 2.0 h.", "Our DFT code, r²SCAN+rVV10 single point with band energies, 2 runs (20 atoms, 144 k-points, spin-polarised): 11 min (bands at 29 k-points) and 25 min (bands at 194 k-points) on 16 vCPUs (Intel Xeon).", "Our DFT code, r²SCAN+rVV10 single point with density of states (20 atoms, 36 k-points, 288-point k-mesh for the density of states, spin-polarised): 4.4 min on 16 vCPUs (Intel Xeon).", "Our DFT code, r²SCAN+rVV10+SOC single point with density of states (20 atoms, 36 k-points, 288-point k-mesh for the density of states): 92 min on 16 vCPUs (Intel Xeon).", "Our DFT code, r²SCAN+rVV10+SOC single point with band energies (20 atoms, 36 k-points, bands at 14 k-points): 62 min on 16 vCPUs (Intel Xeon).", "Together these used 108 vCPU-hours."]}}